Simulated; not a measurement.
{"formula": "Ca3In2As4", "space_group": "Pnnm", "property": "electronic permittivity and Born charges", "method": {"name": "HSE06 perturbation theory, with the ions held, on the structure from r²SCAN+rVV10", "program": "dft", "known_error": "In our tests of HSE06 on 19 crystals without moments, the electronic permittivity was typically 2% from the measured one, and at worst 35% too low."}, "notes": ["Those differ slightly, which adds to the error of any difference between the runs, and can by itself fail a check.", "The structure's stability wasn't tested in HSE06."], "caution": "Some of these results are doubtful; see the notes after them.", "values": {"electronic_permittivity": null, "refractive_index": null, "principal_refractive_indices": null, "birefringence": null, "reflectance_below_the_gap": null, "electronic_polarisability_Å3_per_formula_unit": null, "electronic_permittivity_tensor": null, "born_charges_e": null}, "structure": {"cell": {"a": 6.606, "b": 16.095, "c": 4.314}, "sites": [["Ca", "2a", 0, 0, 0], ["Ca", "4g", 0.2779, 0.1954, 0], ["In", "4g", 0.14, 0.4117, 0], ["As", "4g", 0.2289, 0.827, 0], ["As", "4g", 0.2576, 0.5708, 0]], "relaxed_in": "r²SCAN+rVV10", "starting_structure": "a calculated one from the Materials Project"}, "ground_state": {"method": "r²SCAN+rVV10", "program": "dft", "energy_above_hull_meV_per_atom": 0, "magnetic_order": "none"}, "notes_on_the_results": {"notes": ["The numbers that follow are only as calculated, and are too unsure to count as results. The response to a field didn't converge with the k-points of our usual mesh, and no finer one was run.", "Electronic permittivity ε∞, with the ions held: 9.28 along a, 9.75 along b and 9.50 along c, with a mean of 9.51. Well below the gap and above the vibrations, the mean gives a refractive index of 3.084, and the birefringence is 0.076.", "Born charges in e, as means over directions: Ca1 +2.12 (principal values +1.63, +2.21 and +2.54), Ca2 +2.52 (principal values +2.01, +2.41 and +3.13), In +2.45 (principal values +1.98, +2.63 and +2.75), As1 −3.20 (principal values −3.70, −3.30 and −2.60), As2 −2.83 (principal values −3.17, −2.76 and −2.57).", "Where the gap without exact exchange is narrow or closed, as it is here, HSE06's electronic permittivity can be far off.", "The remaining notes are on the crystal's structure and ground state.", "Learned potentials relaxed some other structures of this formula and put them higher, and DFT didn't calculate them, so one may still be lower.", "At its size, the gap in r²SCAN+rVV10 is typically 20 to 40% too narrow, by our tests, and can be under half the real one."]}, "run_times": {"this_property": ["HSE06 single point (18 atoms, 24 k-points): 41 s on 16 vCPUs (AMD EPYC).", "HSE06 DFPT permittivity and Born charges with their ground state (18 atoms, 24 k-points): 33 min on 32 vCPUs (AMD EPYC).", "r²SCAN DFPT permittivity and Born charges with their ground state (18 atoms, 24 k-points): 2.8 min on 16 vCPUs (AMD EPYC).", "r²SCAN DFPT permittivity and Born charges with their ground state (18 atoms, 84 k-points, further k-points of its own for the field's response): 2.5 min on 16 vCPUs (AMD EPYC).", "Together these used 19 vCPU-hours."]}}